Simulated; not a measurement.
{"formula": "Zn(BF4)2", "space_group": "C2/m", "property": "relaxed structure and formation energy", "method": {"name": "r²SCAN+rVV10", "program": "dft", "known_error": "On crystals of molecules or chains in our tests, it missed measured formation enthalpies by 0.07 eV per atom and volumes by 3% on average; but in 131 F-rich crystals, r²SCAN+rVV10, mostly without a U, made every volume smaller than the measured one, by 6% on average. Its competing phases and elements may have used any of our builds. Put on one zero, their energies agreed within 0.13 meV per atom in nine of ten, but about one magnetic run in fifty ended in another state."}, "notes": ["A learned potential took the relaxation's first steps, and DFT finished it. No distortion of lower symmetry was looked for, except any that an order of spins or orbitals brings, so the crystal may be unstable against one.", "The hull is built from a list of measured and predicted phases of these elements, in the same method. Most of those were relaxed by a learned potential and then loosely by DFT, which in a few left the potential's cell as it was.", "A label such as F1 counts that element's sites, in the structure's order.", "The formation energy is relative to hcp Zn, α-rhombohedral B and F₂ molecules.", "The gap of a halide in r²SCAN+rVV10 is typically 25 to 35% too narrow, by our tests."], "values": {"formation_energy_eV_per_atom": -2.904, "energy_above_hull_meV_per_atom": 42, "cohesive_energy_eV_per_atom": 4.85, "band_gap_eV": 7.23, "gap_is_direct": true, "least_direct_gap_eV": 7.23, "density_g_per_cm3": 3.19, "volume_Å3_per_atom": 11.29, "magnetic_order": "none", "dimensions_of_bonding": 1, "is_polar": false, "nearest_neighbours_Å": {"B–F": 1.34, "Zn–F": 2.01}, "neighbours": {"Zn": "6 F (2 at 2.01 and 4 at 2.07 Å)", "B": "4 F (1 at 1.34 and 3 at 1.43 Å)", "F1": "1 B at 1.43 Å and 1 Zn at 2.01 Å (B–F–Zn 146°)", "F2": "1 B at 1.34 Å", "F3": "1 B at 1.43 Å and 1 Zn at 2.07 Å (B–F–Zn 96°)"}, "lowest_mixture_of_other_formulas": [{"formula": "Zn(BF4)F", "space_group": "C2/c", "share_of_atoms": 0.636, "formation_energy_eV_per_atom": -2.874, "structure_is_from": "Alexandria"}, {"formula": "BF3", "space_group": "P2_1/c", "share_of_atoms": 0.364, "formation_energy_eV_per_atom": -3.015, "structure_is_from": "the Materials Project"}], "energy_above_that_mixture_meV_per_atom": 21}, "structure": {"cell": {"a": 9.294, "b": 5.84, "c": 4.668, "beta": 101.31}, "sites": [["Zn", "2a", 0, 0, 0], ["B", "4i", 0.1982, 0, 0.6658], ["F", "4i", 0.1616, 0, 0.3547], ["F", "4i", 0.3445, 0, 0.7566], ["F", "8j", 0.127, 0.1904, 0.7709]], "relaxed_in": "r²SCAN+rVV10", "before_relaxation": {"source": "a calculated one from the Alexandria database", "space_group": "C2/m", "cell": {"a": 9.715, "b": 6.128, "c": 4.758, "beta": 100.72}, "sites": [["Zn", "2a", 0, 0, 0], ["B", "4i", 0.1931, 0, 0.664], ["F", "4i", 0.157, 0, 0.3567], ["F", "4i", 0.3338, 0, 0.7507], ["F", "8j", 0.1242, 0.1837, 0.7723]]}}, "notes_on_the_results": {"notes": ["Through its 6 F, Zn shares edges with 2 B, and corners with 2 B. Through its 4 F, B shares an edge with 1 Zn, and a corner with 1 Zn.", "The strongest bonds, judged by their lengths, form chains, and the shortest contact between those is F–F at 2.81 Å.", "The crystal lies 42 meV per atom above another structure of this formula, one from our own calculations in space group P-3. That structure has a formation energy of −2.946 eV per atom and 11.5 Å³ per atom, and is listed with 11 atoms in its primitive cell. On its own mesh of k-points, that structure's gap is 7.4 eV in r²SCAN+rVV10.", "No moments survive from a start with parallel spins.", "The band gap is direct, at Γ."]}, "run_times": {"relaxation_and_ground_state": ["The learned potential PET-MAD, first guess at the structure, which DFT may not use (11 atoms): 13 s on 4 vCPUs (AMD EPYC).", "r²SCAN+rVV10 single point (11 atoms, 64 k-points, spin-polarised): 12 s on 4 vCPUs (AMD EPYC).", "r²SCAN+rVV10 relaxation, 2 runs (11 atoms): 8 s (324 k-points, 2 steps) and 11 s (64 k-points, 12 steps) on 16 vCPUs (AMD EPYC).", "r²SCAN+rVV10 single point with band energies (11 atoms, 72 k-points, bands at 149 k-points): 7 s on 16 vCPUs (AMD EPYC).", "r²SCAN+rVV10 single point with band energies (11 atoms, 72 k-points, bands at 5 k-points): 6 s on 4 vCPUs (AMD EPYC).", "Together these used 9.0 vCPU-minutes."]}}